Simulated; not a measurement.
{"formula": "CsKGeSe2S", "space_group": "C2/m", "property": "orbital make-up of the electronic states", "method": {"name": "r²SCAN+rVV10, with Löwdin's projections of the states", "program": "our DFT code", "known_error": "In our tests on 61 crystals, our DFT code and VASP agreed within 0.05 eV on a centre and 1 point on a share nine times in ten, but another choice of orbitals often changes a share by 10 to 60% of itself, and typically moves a centre by 0.1 eV, or by 0.3 for an early metal's d and 0.7 for a metal's p."}, "notes": ["Our DFT code projects the states on free atoms' orbitals, made orthogonal by Löwdin's method, and our own script averages over energy, so counts and shares are approximate.", "A shell's centre is the mean energy of the middle 80% of its filled states, over all its element's atoms, and its marks are the means around their 10% and 90% points. Its count includes its share of the bonds, so a formally empty shell has one too.", "Energies are from the valence-band top, and states are counted down to −17 eV. A shell may have gaps between its marks, so its centre is a mean and needn't be a level. Weight in a distant band can pull a mark far out, and the centre too.", "The shares of the highest filled and the lowest empty state are means over any states that are degenerate with them. Those within 0.3 eV can differ, since a flatter band nearby can outweigh that state.", "The rest of the states lies in shells that aren't named, such as most elements' outer s, or in no orbital, as between the atoms. Most metals' empty p shells aren't projected on, so their neighbours' counts and shares take in part of that weight.", "The empty d shell of Cs isn't projected on, so the other atoms' shares take in part of that weight.", "These states are calculated without spin–orbit coupling, which would split Cs 5p and Se 4p.", "The remaining notes are on the crystal's structure and ground state.", "The gap in r²SCAN+rVV10 is typically 20 to 30% too narrow, by our tests."], "values": {"filled_shells": {"Cs 5p": {"electrons_per_atom": 6.0, "centre_eV": -7.67, "lower_mark_eV": -7.8, "upper_mark_eV": -7.4}, "K 3p": {"electrons_per_atom": 6.0, "centre_eV": -13.08, "lower_mark_eV": -13.2, "upper_mark_eV": -12.8}, "Ge 4s": {"electrons_per_atom": 1.2, "centre_eV": -9.32, "lower_mark_eV": -13.9, "upper_mark_eV": -6.5}, "Ge 4p": {"electrons_per_atom": 2.3, "centre_eV": null, "lower_mark_eV": null, "upper_mark_eV": -2.3}, "Se 4p": {"electrons_per_atom": 4.7, "centre_eV": -1.53, "lower_mark_eV": -4.7, "upper_mark_eV": -0.2}, "S 3p": {"electrons_per_atom": 4.9, "centre_eV": -1.45, "lower_mark_eV": -4.3, "upper_mark_eV": -0.5}}, "shares_within_0.3_eV_of_the_valence_band_top_percent": {"Se 4p": 87, "S 3p": 10, "the rest": 3}, "shares_within_0.3_eV_of_the_conduction_band_bottom_percent": {"Se 4p": 39, "Ge 4s": 27, "Ge 4p": 11, "S 3p": 7, "the rest": 16}, "shares_of_the_highest_filled_state_percent": {"Se 4p": 98, "S 3p": 1, "the rest": 1}, "shares_of_the_lowest_empty_state_percent": {"Se 4p": 36, "Ge 4s": 27, "Ge 4p": 12, "S 3p": 5, "the rest": 20}}, "structure": {"cell": {"a": 13.666, "b": 7.073, "c": 9.981, "beta": 126.34}, "sites": [["Cs", "4i", 0.1988, 0, 0.8297], ["K", "4i", 0.4205, 0, 0.6305], ["Ge", "4i", 0.1287, 0, 0.1945], ["Se", "4g", 0, 0.2513, 0], ["Se", "4i", 0.1234, 0, 0.4199], ["S", "4i", 0.3063, 0, 0.246]], "relaxed_in": "r²SCAN+rVV10", "starting_structure": "a calculated one from the Open Quantum Materials Database"}, "ground_state": {"method": "r²SCAN+rVV10", "program": "our DFT code", "energy_above_hull_meV_per_atom": 2, "magnetic_order": "none"}, "notes_on_the_results": {"notes": ["Part of Ge 4p lies far down, among the s bands, which pull its lower mark down to −12.2 eV, and can pull its centre too, which comes out at −5.34 eV, so neither is given as a value.", "The highest energy at which Cs 5p holds most of the states is −7.50 eV, and the next band begins 0.20 eV above that. The highest energy at which K 3p holds most of the states is −13.00 eV, and the next band begins 0.35 eV above that."]}, "run_times": {"this_property": ["Our DFT code, r²SCAN+rVV10 single point with density of states (12 atoms, 5×5×5 k-mesh, 10×10×10 k-mesh for the density of states): 37 s on 16 vCPUs (AMD EPYC)."]}}